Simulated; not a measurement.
{"series": "Core levels after adsorption of the compounds MF4 on bare Mo(110)", "what_changes": "the central atom M", "about": "These values are gathered from the members' own records, and the series may have further members that aren't given here. A pair of members is compared in the methods that have both. The methods disagree on it if two put it in opposite orders, each by more than any stated margin, and it's otherwise too close to tell if one is within that margin. Signs are counted likewise. A percentage is null where the mean size is within the margin. Agreement between methods doesn't show that they're right.", "quantities": [{"quantity": "shift of the named atom's line from the free molecule's, in eV", "methods_and_checks": ["Plane-wave PAW DFT in VASP 6.6.1, as the difference of total energies with and without a core hole, corrected on a surface for the hole's periodic images. Each functional takes the same structure, which r²SCAN+rVV10 in our DFT code relaxed, mostly from a learned potential's proposal. Each element's binding energies are tied to one measured line, so the functionals' agreement on their size shows little, and it's their changes between members that test them. The runs have a frozen core, and on our test molecules r²SCAN's 2p shifts of Al, Si, P and S were on average 6 to 7% larger than all-electron PySCF's, by up to 0.6 eV, and some metals' were off by as large a share or more. A small shift whose initial- and final-state parts nearly cancel can be off by a larger one. A member with unlike atoms of an element gives the sort that its note names. Unless the quantity names an element, that atom can be of another element from one member to the next, as the one that binds comes first. Outside metals each face has its own zero, its vacuum level, so a change of binding energy between faces includes that of their potentials, and spectra wouldn't show it as it stands. Members can differ in their site and coverage, and their own records have the known errors."], "members": [{"member": "SiF4", "note": "2p3/2 of Si in SiF4, bonded to 4 F; counted from free SiF4's Si bonded to 4 F; its sort is unchecked against measurements", "r²SCAN": -4.82, "RPBE": -4.79, "PBEsol": -4.58}, {"member": "TiF4", "note": "2p3/2 of Ti in TiF4, bonded to 4 F, and to Mo of the surface; counted from free TiF4's Ti bonded to 4 F; its own record has a doubt; its sort is unchecked against measurements. The runs have no spin, and for such a Ti cases with and without spin compare poorly.", "RPBE": -7.08, "PBEsol": -6.82}, {"member": "HfF4", "note": "4f7/2 of Hf in HfF4, bonded to 4 F, and to Mo of the surface; counted from free HfF4's Hf bonded to 4 F; its sort is unchecked against measurements", "r²SCAN": -4.78, "RPBE": -4.68, "PBEsol": -4.51}]}, {"quantity": "F 1s binding energy from the Fermi level, in eV", "methods_and_checks": ["Plane-wave PAW DFT in VASP 6.6.1, as the difference of total energies with and without a core hole, corrected on a surface for the hole's periodic images. Each functional takes the same structure, which r²SCAN+rVV10 in our DFT code relaxed, mostly from a learned potential's proposal. Each element's binding energies are tied to one measured line, so the functionals' agreement on their size shows little, and it's their changes between members that test them. The runs have a frozen core, and on our test molecules r²SCAN's 2p shifts of Al, Si, P and S were on average 6 to 7% larger than all-electron PySCF's, by up to 0.6 eV, and some metals' were off by as large a share or more. A small shift whose initial- and final-state parts nearly cancel can be off by a larger one. A member with unlike atoms of an element gives the sort that its note names. Unless the quantity names an element, that atom can be of another element from one member to the next, as the one that binds comes first. Outside metals each face has its own zero, its vacuum level, so a change of binding energy between faces includes that of their potentials, and spectra wouldn't show it as it stands. Members can differ in their site and coverage, and their own records have the known errors."], "members": [{"member": "SiF4", "note": "1s of F in SiF4, bonded to Si, and to Mo of the surface; its sort is unchecked against measurements", "r²SCAN": 685.2, "RPBE": 685.11, "PBEsol": 685.2}, {"member": "TiF4", "note": "1s of F in TiF4, bonded to Ti, and to Mo of the surface; its sort is unchecked against measurements", "r²SCAN": 684.45, "RPBE": 684.37, "PBEsol": 684.49}, {"member": "HfF4", "note": "1s of F in HfF4, bonded to Hf, and to Mo of the surface; its sort is unchecked against measurements", "r²SCAN": 684.77, "RPBE": 684.7, "PBEsol": 684.79}], "agreement": {"margin": 0.1, "all methods": {"on_each_member's_sign": {"agree": 3, "disagree": 0}, "on_each_pair's_order": {"agree": 3, "disagree": 0}}, "RPBE against r²SCAN": {"on_each_member's_sign": {"agree": 3, "disagree": 0}, "on_each_pair's_order": {"agree": 3, "disagree": 0}, "mean_difference": -0.08, "mean_absolute_difference_as_percent_of_the_mean_size": 0.0, "mean_absolute_difference_in_changes_between_members_as_percent_of_their_mean_size": 2.7}, "PBEsol against r²SCAN": {"on_each_member's_sign": {"agree": 3, "disagree": 0}, "on_each_pair's_order": {"agree": 3, "disagree": 0}, "mean_difference": 0.02, "mean_absolute_difference_as_percent_of_the_mean_size": 0.0, "mean_absolute_difference_in_changes_between_members_as_percent_of_their_mean_size": 5.3}}}, {"quantity": "shift from the substrate's own line, of a surface atom that the species has changed, in eV", "methods_and_checks": ["Plane-wave PAW DFT in VASP 6.6.1, as the difference of total energies with and without a core hole, corrected on a surface for the hole's periodic images. Each functional takes the same structure, which r²SCAN+rVV10 in our DFT code relaxed, mostly from a learned potential's proposal. Each element's binding energies are tied to one measured line, so the functionals' agreement on their size shows little, and it's their changes between members that test them. The runs have a frozen core, and on our test molecules r²SCAN's 2p shifts of Al, Si, P and S were on average 6 to 7% larger than all-electron PySCF's, by up to 0.6 eV, and some metals' were off by as large a share or more. A small shift whose initial- and final-state parts nearly cancel can be off by a larger one. A member with unlike atoms of an element gives the sort that its note names. Unless the quantity names an element, that atom can be of another element from one member to the next, as the one that binds comes first. Outside metals each face has its own zero, its vacuum level, so a change of binding energy between faces includes that of their potentials, and spectra wouldn't show it as it stands. Members can differ in their site and coverage, and their own records have the known errors."], "members": [{"member": "SiF4", "note": "3d5/2 of surface Mo bonded to 10 Mo, and to F of the species; its sort is unchecked against measurements", "r²SCAN": 0.02, "RPBE": 0.0, "PBEsol": 0.0}, {"member": "TiF4", "note": "3d5/2 of surface Mo bonded to 10 Mo, and to F of the species; its sort is unchecked against measurements", "r²SCAN": 0.14, "RPBE": 0.1, "PBEsol": 0.11}, {"member": "HfF4", "note": "3d5/2 of surface Mo bonded to 10 Mo, and to F of the species; its sort is unchecked against measurements", "r²SCAN": 0.09, "RPBE": 0.05, "PBEsol": 0.06}], "agreement": {"margin": 0.1, "all methods": {"on_each_member's_sign": {"agree": 0, "disagree": 0, "too_close_to_tell": 3}, "on_each_pair's_order": {"agree": 0, "disagree": 0, "too_close_to_tell": 3}}, "RPBE against r²SCAN": {"on_each_member's_sign": {"agree": 0, "disagree": 0, "too_close_to_tell": 3}, "on_each_pair's_order": {"agree": 0, "disagree": 0, "too_close_to_tell": 3}, "mean_difference": -0.0333, "mean_absolute_difference_as_percent_of_the_mean_size": null, "mean_absolute_difference_in_changes_between_members_as_percent_of_their_mean_size": null}, "PBEsol against r²SCAN": {"on_each_member's_sign": {"agree": 1, "disagree": 0, "too_close_to_tell": 2}, "on_each_pair's_order": {"agree": 1, "disagree": 0, "too_close_to_tell": 2}, "mean_difference": -0.0267, "mean_absolute_difference_as_percent_of_the_mean_size": null, "mean_absolute_difference_in_changes_between_members_as_percent_of_their_mean_size": null}}}]}